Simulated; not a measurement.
{"formula": "Cs2PtC2", "space_group": "P-3m1", "property": "spin–orbit splittings at the band edges", "method": {"name": "r²SCAN with spin–orbit coupling", "program": "dft", "known_error": "In our tests on 11 semiconductors with no atom heavier than tellurium, r²SCAN's split-off energies were typically 5% under the measured ones (in Carrier and Wei, arXiv:cond-mat/0403409), while its gaps are usually too narrow, and its spin splittings have had only one test against measurement (Sakano et al., arXiv:1205.3005)."}, "notes": ["The bands, and so the gap, were made self-consistent with spin–orbit coupling, with no atom moved.", "The crystal has an inversion, which with time reversal keeps every level twofold, so no band's spins are split.", "The ground state's gap with the coupling is from another run, whose band edges were sought in another way.", "The remaining notes are on the crystal's structure and ground state.", "In an intermetallic compound, boride, carbide or silicide of a transition metal, the gap in r²SCAN can be too wide as well as too narrow.", "With spin–orbit coupling a gap in r²SCAN is usually too narrow, so it needn't be nearer the real one than the gap without."], "structure": {"cell": {"a": 5.69, "c": 5.216}, "sites": [["Cs", "2d", "1/3", "2/3", 0.2757], ["Pt", "1a", 0, 0, 0], ["C", "2c", 0, 0, 0.3786]], "relaxed_in": "r²SCAN", "starting_structure": "a measured one from the Crystallography Open Database"}, "values": {"r²SCAN_gap_without_the_coupling_eV": 1.36, "r²SCAN_gap_with_the_coupling_eV": 0.98, "valence_top_at": "L", "conduction_bottom_at": "A", "valence_spin_splitting_meV": 0, "valence_spin_splitting_coefficient_α_eV_Å": 0, "conduction_spin_splitting_meV": 0, "conduction_spin_splitting_coefficient_α_eV_Å": 0}, "ground_state": {"method": "r²SCAN", "program": "dft", "energy_above_hull_meV_per_atom": 0, "magnetic_order": "none"}, "notes_on_the_results": {"notes": ["Without the coupling, neither edge is a threefold level that lies clear of the other bands, so no split-off energy is given."]}, "run_times": {"this_property": ["r²SCAN+SOC single point with band energies (5 atoms, 80 k-points, with a search for the band edges over many further k-points): 5 s on 16 vCPUs (AMD EPYC)."]}}